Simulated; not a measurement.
{"formula": "Y2Mo3O12", "space_group": "C2/c", "property": "band gap under pressure", "method": {"name": "r²SCAN, from cells of slightly less and more volume with the shape and atoms relaxed, at 0 K", "program": "dft", "known_error": "In our tests of r²SCAN on nine mostly stiff crystals without moments, the gap's dE/d ln V was on average 1.0 eV from the measured one and its dE/dP 7 meV per GPa, though a soft crystal's error per GPa can be many times that."}, "notes": ["The remaining notes are on the crystal's structure and ground state.", "In a wide-gap oxide of Ti, V, Nb, Ta, Mo or W, the gap in r²SCAN is typically 0 to 15% below the measured edge of absorption, by our tests."], "values": {"gap_slope_with_pressure_meV_per_GPa": 28.6, "gap_slope_with_log_volume_eV": -2.22, "least_direct_gap_slope_with_log_volume_eV": -1.9, "hydrostatic_bulk_modulus_GPa": 77.6}, "structure": {"cell": {"a": 7.497, "b": 11.298, "c": 11.361, "beta": 109.1}, "sites": [["Y", "8f", 0.1667, 0.1229, 0.0907], ["Mo", "4e", 0, 0.8707, 0.25], ["Mo", "8f", 0.1487, 0.3886, 0.5598], ["O", "8f", 0.0523, 0.4622, 0.9144], ["O", "8f", 0.0526, 0.2823, 0.4462], ["O", "8f", 0.1282, 0.2079, 0.8907], ["O", "8f", 0.1368, 0.0454, 0.4569], ["O", "8f", 0.17, 0.04, 0.7199], ["O", "8f", 0.2363, 0.3139, 0.704]], "relaxed_in": "r²SCAN", "starting_structure": "a guess, made by putting other elements into another crystal's structure, and relaxing or resizing it with learned potentials"}, "ground_state": {"method": "r²SCAN", "program": "dft", "energy_above_hull_meV_per_atom": 0, "band_gap_eV": 3.58, "magnetic_order": "none"}, "notes_on_the_results": {"notes": ["With 2% less and more volume (steps of 0.02 in ln V), and the shape and atoms relaxed, the pressure changes by +1.65 and −1.46 GPa, which is a bulk modulus of 77.6 GPa. Each 1% of volume changes a by 0.40%, b by 0.44% and c by 0.18%, and the angles too.", "The r²SCAN gap changes by +43 meV when squeezed and by −46 meV when stretched, so dE/d ln V is −2.22 eV and dE/dP is 28.6 meV per GPa.", "The least direct gap changes by +38 meV when squeezed and by −38 meV when stretched, so its dE/d ln V is −1.90 eV and its dE/dP is 24.4 meV per GPa."]}, "run_times": {"this_property": ["r²SCAN relaxation in a fixed cell, 9 runs (34 atoms, 96 k-points): from 16 s (1 step) to 1.7 min (5 steps) on 16 vCPUs, summing to 7.6 min.", "r²SCAN single point with band energies, 3 runs (34 atoms, 24 k-points, bands at 52 k-points): 15 to 24 s each on 16 vCPUs (Intel Xeon), summing to 55 s.", "Together these used 2.3 vCPU-hours."]}}